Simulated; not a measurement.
{"formula": "Tl3TbY2Te6", "space_group": "C2/m", "property": "refractive index and optical absorption", "method": {"name": "r²SCAN+rVV10 by independent particles, moved to HSE06's gap, without excitons, local fields, phonons or spin–orbit coupling", "program": "our DFT code", "known_error": "We have no test with 4f electrons held in the core, and in our tests on 54 other crystals with direct gaps over 1.2 eV, it missed the refractive index measured below the gap by 3% on average."}, "notes": ["If p, d or f levels of Tl and Te form a band edge, spin–orbit coupling mixes them, which can brighten a weak or forbidden transition, though not one that parity forbids. The 4f electrons of Tb are held in the core, so every transition from or to them is missing, and the real crystal can absorb light below these onsets.", "The onsets share the error of HSE06's gap. In our tests on six semiconductors with 4f electrons in the core, HSE06's gap was narrower than the measured one, mostly an edge of absorption, by 0.35 eV on average and by up to 0.6.", "Coordinates of k are in the reciprocal axes of the conventional cell.", "The remaining notes are on the crystal's structure and ground state.", "Tb is calculated as trivalent, with its 4f electrons held in the core, so their moment and levels are left out. Its PAW file is pslibrary's, regenerated with an added f projector that was set by agreement with VASP.", "Without spin–orbit coupling, a narrow gap in r²SCAN+rVV10 of a compound of Sb, Te, Hg or Tl can be too wide as well as too narrow.", "With spin–orbit coupling a gap in r²SCAN+rVV10 is usually too narrow, so it needn't be nearer the real one than the gap without.", "The ground state's values with spin–orbit coupling are our DFT code's without it, plus the changes that VASP finds in r²SCAN, since our DFT code can't add it with our PAW files that hold 4f electrons in the core."], "caution": "Some of these results are doubtful; see the notes after them.", "values": {"refractive_index_at_long_wavelengths": 2.99, "electronic_permittivity": 8.95, "refractive_index_at_589_nm": 3.48, "refractive_index_at_589_nm_by_polarisation": {"along b": 3.45, "along a": 3.45, "perpendicular to the ab plane": 3.54}, "birefringence_at_long_wavelengths": 0.076, "birefringence_at_589_nm": 0.084, "abbe_number": null, "onset_of_direct_absorption_at_1_per_μm_eV": 2.36, "onset_above_band_gap_eV": 1.38, "onset_of_direct_absorption_at_10_per_μm_eV": 2.82, "direct_absorption_at_589_nm_per_μm": 0.097, "efficiency_of_an_ideal_solar_cell_0.5_μm_thick_by_direct_absorption_percent": 5.4}, "structure": {"cell": {"a": 7.647, "b": 13.245, "c": 8.479, "beta": 107.49}, "sites": [["Tl", "2a", 0, 0, 0], ["Tl", "4g", 0, 0.3335, 0], ["Tb", "2d", 0, 0.5, 0.5], ["Y", "4h", 0, 0.1667, 0.5], ["Te", "4i", 0.2382, 0, 0.7159], ["Te", "8j", 0.2389, 0.3331, 0.7161]], "relaxed_in": "r²SCAN+rVV10", "starting_structure": "a calculated one from the Alexandria database"}, "ground_state": {"method": "r²SCAN+rVV10", "program": "our DFT code", "energy_above_hull_meV_per_atom": 0, "magnetic_order_without_4f_moments": "none"}, "notes_on_the_results": {"notes": ["Every transition is moved up by 0.23 eV, which makes the least direct gap 1.66 eV, as in HSE06. The band gap in HSE06 is 0.98 eV, and without phonons nothing is absorbed between the two.", "The transition across r²SCAN+rVV10's least direct gap, at a point near k = (0, 0.1, 0.5), is forbidden or nearly so: its Kane energy 2|p|²/m is under 0.01 eV. The first transition at that point whose mean Kane energy is 1 eV or more lies 1.18 eV higher.", "Direct absorption that is under 1 per μm, but can still matter in a thick piece, begins at the least direct gap of 1.66 eV.", "The polarisations' onsets lie close together: their spread, from where one reaches 1 per μm to where all do, is 0.03 eV.", "Up to 9 eV, the mean ε₂, smoothed by 0.1 eV, has peaks of 14 at 3.2 eV, 20 at 4.2 eV and 3.1 at 7.5 eV.", "Light of 589 nm lies above the direct gap, so the index there is the real part of a complex one, which we haven't tested and which can change fast with the wavelength. The mean index rises by 0.5542 from 656 to 486 nm, for an Abbe number of 4.5, which doesn't count, since the crystal absorbs at or near those wavelengths.", "Sunlight (AM1.5G) offers 49.2 mA/cm² above the band gap of 0.98 eV, of which a film 500 nm thick on a mirror, with no reflection at its front, absorbs 9.0 by direct transitions. With only the radiative loss of a perfect absorber with that gap, a film's efficiency would be 5.4%. With so indirect a gap a real film also absorbs with a phonon's help, as silicon does, and could be far more efficient.", "Spin–orbit coupling, which is left out, narrows the least direct gap by an estimated 0.23 eV, and may move the onsets by as much. The absorption at 589 nm could then be much stronger.", "The remaining notes are on the crystal's structure and ground state.", "The ground state's band edges weren't searched for again with spin–orbit coupling, so its gap with that may be too wide."]}, "run_times": {"this_property": ["Our DFT code, HSE06 single point with band energies (12 atoms, 36 k-points, bands at 5 k-points): 2.3 min on 32 vCPUs (Intel Xeon).", "Our DFT code, r²SCAN+rVV10 single point with independent-particle optics (12 atoms, 100 k-points, 170 bands, k·p interpolation between the k-points): 96 s on 16 vCPUs (Intel Xeon).", "Our DFT code, r²SCAN+rVV10 single point with independent-particle optics (12 atoms, 100 k-points, 1 k-point for the optics, 36 empty bands): 22 s on 16 vCPUs (Intel Xeon).", "Together these used 1.8 vCPU-hours."]}}